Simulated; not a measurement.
{"formula": "LuAuSi", "space_group": "P-6m2", "property": "Mössbauer parameters", "of": {"nucleus": "197Au"}, "method": {"name": "r²SCAN", "program": "dft", "known_error": "Those of linear gold(I) were 11 to 38% too small, and those of square-planar gold(III) up to 1.9 mm/s off, most of all where the measured one is near zero."}, "notes": ["Spin–orbit coupling is left out, which can move the gradients at and beside Lu and Au. In our tests it moved some heavy elements' by next to nothing, and Bi's in Bi₂Se₃ by over half.", "The line was fitted to shifts from −1.47 to +2.45 mm/s, so one outside that range may be further off."], "values": {"sites": {"Au": {"isomer_shift_mm_per_s": null, "quadrupole_splitting_mm_per_s": 1.51, "Vzz_1e21_V_per_m2": 14.2, "asymmetry": 0, "Vzz_axis": "along c"}}}, "structure": {"cell": {"a": 4.282, "c": 7.175}, "sites": [["Lu", "1a", 0, 0, 0], ["Lu", "1b", 0, 0, 0.5], ["Au", "2h", "1/3", "2/3", 0.2181], ["Si", "2i", "2/3", "1/3", 0.2882]], "relaxed_in": "r²SCAN", "starting_structure": "a measured one from the Crystallography Open Database"}, "ground_state": {"method": "r²SCAN", "program": "dft", "energy_above_hull_meV_per_atom": 0, "magnetic_order": "none"}, "notes_on_the_results": {"notes": ["The parameters are for atoms at rest. Velocities are for the γ ray of 77.3 keV. The splitting has the sign of eQVzz, for the ground level's tabulated quadrupole moment Q of +547 mb (Stone, IAEA, INDC(NDS)-0833, 2021).", "At Au the isomer shift comes out as +4.03 mm/s.", "By Löwdin's projections in the DFT code, Au's d orbitals hold 9.48 electrons, and dxy + dx²−y² − (dxz + dyz)/2 − dz² is −0.08, with z along the axis of Vzz. These counts move charge from anions to cations, so they compare only between sites with like neighbours, and to about 0.03 electron. A positive imbalance makes Vzz more positive, but uneven p orbitals, which aren't counted, often outweigh it.", "The isomer shift is against a source in Pt, from the density at the nucleus by a straight line that is fitted to the measured shifts of 12 sites. It misses those by nearly a fifth of their range, so the shift isn't given as a value."]}, "run_times": {"this_property": ["r²SCAN single point with electric field gradients (6 atoms, 4,332 k-points): 78 s on 4 vCPUs (Intel Xeon).", "r²SCAN single point with electric field gradients on a coarser k-mesh as a check (6 atoms, 2,025 k-points): 31 s on 4 vCPUs (Intel Xeon).", "r²SCAN single point (6 atoms, 1,008 k-points): 35 s on 4 vCPUs (AMD EPYC).", "Together these used 9.6 vCPU-minutes."]}}